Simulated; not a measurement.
{"formula": "GdPd", "space_group": "Cmcm", "property": "relaxed structure and ground state", "method": {"name": "PBEsol", "program": "dft", "in_general": "The crystal is relaxed with density functional theory in a plane-wave PAW code, using PBEsol, a GGA functional, with spin. DFT starts from a learned potential's guess (PET-MAD or PET-OMat) where that lies near the starting structure, and from the starting structure too where the guess goes far. A few collinear magnetic orders are tried wherever a moment survives, and the relaxation keeps the starting symmetry unless such an order lowers it. All this is at 0 K, for perfectly ordered crystals, without zero-point energy, spin–orbit coupling, a Hubbard U or long-range dispersion forces."}, "values": {"volume_Å3_per_atom": 22.04, "density_g_per_cm3": 9.93, "formation_energy_eV_per_atom": -0.847, "band_gap_eV": 0.0, "magnetic_order": "antiferromagnetic", "net_spin_moment_μB_per_formula_unit": 0.0, "largest_atomic_spin_moment_μB": 6.97}, "structure": {"cell": {"a": 3.718, "b": 10.52, "c": 4.508}, "sites": [["Gd", "4c", 0, 0.1376, 0.25], ["Pd", "4c", 0, 0.4144, 0.25]], "relaxed_in": "PBEsol", "starting_structure": "a measured one from the Crystallography Open Database", "before_relaxation": {"space_group": "Cmcm", "cell": {"a": 3.736, "b": 10.55, "c": 4.548}, "sites": [["Gd", "4c", 0, 0.14, 0.25], ["Pd", "4c", 0, 0.415, 0.25]]}}, "measured": ["Measured at an unlisted temperature: a = 3.736 Å, b = 10.550 Å and c = 4.548 Å (Comptes Rendus Hebdomadaires des Seances de l'Academie des Sciences, Serie B 266, 1483, 1968; COD 1522695). The relaxed volume is 1.6% smaller. In the measured cell, the relaxed fractional coordinates put every atom within 0.03 Å of its measured place."], "notes_on_the_results": {"notes": ["Relaxed GdPd: space group Cmcm, 4 atoms in the primitive cell, 22.04 Å³ per atom, 9.93 g/cm³", "Neighbours: Gd has 7 Pd (1 at 2.91, 4 at 2.97 and 2 at 3.00 Å) and 8 Gd (2 at 3.67, 2 at 3.72 and 4 at 3.76 Å). Pd has 2 Pd at 2.89 Å and 7 Gd (1 at 2.91, 4 at 2.97 and 2 at 3.00 Å).", "Formation energy: −0.847 eV per atom, from hcp Gd (space group P6_3/mmc, antiferromagnetic in PBEsol, unlike the real metal) and fcc Pd (space group Fm-3m).", "Magnetism: antiferromagnetic, with no net moment. Spins are opposed in all of the Gd–Gd pairs at 3.67 Å and in all at 3.72 Å. The spins form (110) layers 1.0 to 2.5 Å apart, two up and two down. The moments within atomic spheres, whose radii are about 0.4 of each atom's shortest bond and so grow with it, are Gd ±6.97 μB.", "This is the lowest state found from nine collinear starts. On the structure relaxed from parallel spins, rougher runs with fewer k-points give the states these energies in meV per Gd, by the share of Gd–Gd pairs that are opposed: this order (all at 3.67 Å, all at 3.72 Å, half at 3.76 Å and half at 5.58 Å), −6.7; half at 3.67 Å, all at 3.72 Å, half at 3.76 Å and half at 5.58 Å, −5.0; half at 3.67 Å, none at 3.72 Å, half at 3.76 Å and all at 5.58 Å, −2.7; half at 3.67 Å, none at 3.72 Å, half at 3.76 Å and none at 5.58 Å, −1.5; parallel, 0. With the full k-points, and relaxed only where that promised a gain, this state lies 4.6 meV per Gd below parallel spins. This order promised next to none, so its structure is the one to which the parallel start relaxed. The list leaves out further states, from +0.1 up.", "Band gap (PBEsol): none, so it is a metal. The density of states at the Fermi level, averaged over about 0.1 eV, is 0.71 per eV per atom."]}, "run_times": {"this_calculation": ["PBEsol single point, 11 runs (spin-polarised): from 4 s (4 atoms, 120 k-points) to 17 s (8 atoms, 192 k-points, light settings) on 4 vCPUs (AMD EPYC), summing to 2.1 min.", "PBEsol single point (8 atoms, 1,280 k-points, spin-polarised): 20 s on 16 vCPUs (AMD EPYC).", "PBEsol relaxation (4 atoms, 420 k-points, spin-polarised, 5 steps): 17 s on 4 vCPUs (AMD EPYC).", "PBEsol relaxation, 2 runs (4 atoms, spin-polarised, 5 steps): 19 s (2,560 k-points) and 23 s (2,700 k-points) on 16 vCPUs (AMD EPYC).", "PBEsol single point with band energies (8 atoms, 1,280 k-points, bands at 360 k-points, spin-polarised): 42 s on 16 vCPUs (AMD EPYC).", "Together these used 37 vCPU-minutes."]}}